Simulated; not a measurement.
{"formula": "Ba2MgB6O12", "space_group": "R-3", "property": "Seebeck coefficient against doping and temperature", "of": {"carriers": "electrons"}, "method": {"name": "Boltzmann equation at a constant relaxation time, on r²SCAN's bands with spin–orbit coupling", "program": "The DFT code and BoltzTraP2 26.3.1"}, "notes": ["BoltzTraP2 interpolated the bands from 90 k-points that symmetry leaves distinct, and misses further points near the edges by about 2 meV.", "Each mass is that of one parabolic band with as many electrons and the same conductivity or Seebeck coefficient.", "The values without an axis are for grains of all orientations side by side.", "While one sign of carrier conducts, the coefficient depends on how the relaxation time changes with energy, and not on its length. The second set of values has scattering in proportion to the density of states, which in doped crystals missed measurements by more, nearly always falling short, and sometimes had the wrong sign.", "Doping only moves the Fermi level in the static crystal's bands, which is crude at 10²¹ per cm³. Phonon drag and polarons are left out, and whether the crystal can be so doped or so heated isn't calculated.", "The remaining notes are on the crystal's structure and ground state.", "The gap in r²SCAN is typically 20 to 30% too narrow, by our tests."], "caution": "Some of these results are doubtful; see the notes after them.", "values": {"net_doping_per_cm3": [1e+18, 1e+19, 1e+20, 1e+21], "seebeck_coefficient_microvolt_per_K": {"300 K": [-418, -226, -76, -48], "600 K": [-512, -316, -142, -77], "900 K": [-583, -387, -206, -100]}, "seebeck_coefficient_with_scattering_by_density_of_states_microvolt_per_K": {"300 K": [-366, -180, -45, 49], "600 K": [-454, -259, -86, 51], "900 K": [-508, -311, -125, 26]}, "seebeck_coefficient_by_axis_microvolt_per_K": {"a": {"300 K": [-418, -226, -76, -41], "600 K": [-511, -315, -141, -67], "900 K": [-579, -383, -201, -90]}, "c": {"300 K": [-418, -226, -76, -56], "600 K": [-513, -318, -145, -88], "900 K": [-588, -392, -213, -112]}}, "conductivity_over_relaxation_time_1e18_per_ohm_m_s": {"300 K": [0.05, 0.5, 4.6, 27], "600 K": [0.046, 0.46, 4.3, 24], "900 K": [0.039, 0.39, 3.6, 21]}, "conductivity_over_relaxation_time_by_axis_1e18_per_ohm_m_s": {"a": {"300 K": [0.042, 0.42, 3.9, 21], "600 K": [0.039, 0.39, 3.6, 19], "900 K": [0.033, 0.32, 2.9, 16]}, "c": {"300 K": [0.066, 0.65, 6.1, 38], "600 K": [0.061, 0.61, 5.7, 35], "900 K": [0.052, 0.52, 4.8, 31]}}, "fermi_level_above_the_conduction_band_bottom_eV": {"300 K": [-0.06, 0.01, 0.13, 0.4], "600 K": [-0.18, -0.05, 0.11, 0.37], "900 K": [-0.33, -0.15, 0.06, 0.33]}, "conductivity_mass_in_electron_masses": {"300 K": [0.56, 0.57, 0.61, 1.0], "600 K": [0.61, 0.61, 0.66, 1.2], "900 K": [0.72, 0.73, 0.79, 1.3]}, "seebeck_mass_in_electron_masses": {"300 K": [0.56, 0.56, 0.57, 1.6], "600 K": [0.58, 0.58, 0.61, 1.3], "900 K": [0.67, 0.67, 0.73, 1.2]}, "highest_power_factor_over_relaxation_time_1e10_W_per_m_K2_s": {"300 K": 6.3, "600 K": 14, "900 K": 21}, "doping_at_that_power_factor_per_cm3": {"300 K": 1e+21, "600 K": 1e+21, "900 K": 9e+20}, "seebeck_coefficient_at_that_power_factor_microvolt_per_K": {"300 K": -48, "600 K": -77, "900 K": -106}, "with_a_coefficient_of_at_least_100_microvolt_per_K": {"highest_power_factor_over_relaxation_time_1e10_W_per_m_K2_s": {"300 K": 3.1, "600 K": 9.1}, "doping_at_that_power_factor_per_cm3": {"300 K": 3e+19, "600 K": 2e+20}, "seebeck_coefficient_at_that_power_factor_microvolt_per_K": {"300 K": -136, "600 K": -101}}, "gap_of_these_bands_eV": 6.1}, "structure": {"cell": {"a": 7.079, "c": 16.611}, "sites": [["Ba", "6c", 0, 0, 0.2114], ["Mg", "3a", 0, 0, 0], ["B", "18f", 0.0563, 0.2245, 0.5885], ["O", "18f", 0.005, 0.7674, 0.0794], ["O", "18f", 0.0534, 0.2153, 0.4113]], "relaxed_in": "r²SCAN", "starting_structure": "a measured one from the Crystallography Open Database"}, "ground_state": {"method": "r²SCAN", "program": "dft", "energy_above_hull_meV_per_atom": 0, "magnetic_order": "none"}, "notes_on_the_results": {"notes": ["The bands have a gap of 6.10 eV, against a gap of 6.10 eV without spin–orbit coupling.", "Within 0.3 eV of their bottom, the conduction bands have minima at Γ (one valley).", "The highest power factor is sought among the dopings of 10¹⁷ to 10²¹ per cm³ that give the coefficient the carriers' own sign, and leave the Fermi level within 0.5 eV of the gap. At 300 and 600 K it is still rising at one of those limits. At 300 and 600 K its coefficient is under 100 μV/K in size, so the carriers' own conduction of heat would leave a poor thermoelectric."], "on_the_method": {"known_error": "In our only tests with gaps over 1 eV in r²SCAN, on three oxides and TiCoSb, whose gaps reach 2.2 eV, it fell short of all 14 measured coefficients, typically by a third."}}, "run_times": {"this_property": ["r²SCAN+SOC single point with band energies, 3 runs (21 atoms, 50 k-points): from 12 s (bands at 19 k-points) to 30 s (bands at 77 k-points) on 16 vCPUs (AMD EPYC), summing to 60 s.", "BoltzTraP2, band interpolation and Boltzmann transport (21 atoms, 15 bands, 90 irreducible k-points): 7 s on 4 vCPUs (Intel Xeon).", "BoltzTraP2, band interpolation and search for valleys (21 atoms, 15 bands, 90 irreducible k-points): 2 s on 4 vCPUs (Intel Xeon).", "Together these used 17 vCPU-minutes."]}}